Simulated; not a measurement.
{"formula": "AgTe3I", "space_group": "Pmna", "property": "relaxed structure and formation energy", "method": {"name": "r²SCAN+rVV10", "program": "dft"}, "notes": ["A learned potential took the relaxation's first steps, and DFT finished it. No distortion of lower symmetry was looked for, except any that an order of spins or orbitals brings, so the crystal may be unstable against one.", "The values with spin–orbit coupling rest on a further run, with no atom moved. All the others leave it out.", "The hull is built from a list of measured and predicted phases of these elements, in the same method. Most of those were relaxed by a learned potential and then loosely by DFT, which in a few left the potential's cell as it was.", "In our tests the cohesive energies of 22 transition metals missed by 0.4 eV per atom on average, and a compound carries its elements' errors in proportion.", "A label such as Te1 counts that element's sites, in the structure's order.", "The formation energy is relative to fcc Ag, trigonal Te and solid I₂.", "Our list of phases has no other structure of this formula, so none was compared.", "r²SCAN+rVV10 puts Cu's and Ag's filled d levels too high, so such a compound's gap is typically 0.6 to 1.1 eV too narrow, and can close."], "structure": {"cell": {"a": 16.315, "b": 4.724, "c": 8.851}, "sites": [["Ag", "4g", 0.25, 0.2977, 0.25], ["Te", "4h", 0, 0.3675, 0.2168], ["Te", "8i", 0.1257, 0.3563, 0.6378], ["I", "4e", 0.1746, 0, 0]], "relaxed_in": "r²SCAN+rVV10", "before_relaxation": {"source": "a calculated one from the Materials Project", "space_group": "Pmna", "cell": {"a": 16.469, "b": 5.148, "c": 8.806}, "sites": [["Ag", "4g", 0.25, 0.3006, 0.25], ["Te", "4h", 0, 0.373, 0.2179], ["Te", "8i", 0.1271, 0.3691, 0.6411], ["I", "4e", 0.178, 0, 0]]}}, "values": {"formation_energy_eV_per_atom": -0.116, "energy_above_hull_meV_per_atom": 2, "cohesive_energy_eV_per_atom": 2.54, "band_gap_eV": 1.09, "gap_is_direct": true, "least_direct_gap_eV": 1.09, "density_g_per_cm3": 6.01, "volume_Å3_per_atom": 34.11, "magnetic_order": "none", "formation_energy_with_spin_orbit_eV_per_atom": -0.109, "band_gap_with_spin_orbit_eV": 1.05, "least_direct_gap_with_spin_orbit_eV": 1.05, "dimensions_of_bonding": 3, "is_polar": false, "nearest_neighbours_Å": {"Te–Te": 2.75, "Ag–Te": 2.79, "Ag–I": 2.9}, "neighbours": {"Ag": "2 Te at 2.79 Å and 2 I at 2.90 Å [AgTe₂I₂ tetrahedron, angles 104 to 122°]", "Te1": "2 Te at 2.75 Å (96° apart)", "Te2": "2 Te at 2.75 and 2.79 Å and 1 Ag at 2.79 Å", "I": "2 Ag at 2.90 Å (130° apart)"}, "lowest_mixture_of_other_formulas": [{"formula": "AgTe2I", "space_group": "P2_1/c", "share_of_atoms": 0.8, "formation_energy_eV_per_atom": -0.148, "structure_is_by_analogy": true}, {"formula": "Te", "share_of_atoms": 0.2}], "energy_above_that_mixture_meV_per_atom": 2}, "measured": ["Measured: volume 33.55 Å³/atom (diffraction)."], "notes_on_the_results": {"notes": ["Through its 2 Te and 2 I, Ag shares corners with 2 Ag (Ag–I–Ag 130°).", "No moments survive from a start with parallel spins.", "The band gap is direct, at the zone-boundary point k = (0, 0.5, 0). Here k is in the reciprocal axes of the conventional cell."], "on_the_method": {"known_error": "On compounds with a large volume per atom in our tests, it missed measured formation enthalpies by 0.06 eV per atom and volumes by 1.7% on average. Its competing phases and elements may have used any of our builds. Put on one zero, their energies agreed within 0.13 meV per atom in nine of ten, but about one magnetic run in fifty ended in another state."}}, "run_times": {"relaxation_and_ground_state": ["r²SCAN+rVV10 single point, 2 runs (20 atoms, 12 k-points): 14 s and 22 s (spin-polarised) on 4 vCPUs.", "r²SCAN+rVV10 single point (20 atoms, 64 k-points): 14 s on 16 vCPUs (AMD EPYC).", "r²SCAN+rVV10 relaxation (20 atoms, 12 k-points, 10 steps): 22 s on 16 vCPUs (Intel Xeon).", "r²SCAN+rVV10 single point with band energies, 4 runs (20 atoms, 16 k-points): from 10 s (bands at 20 k-points) to 29 s (bands at 32 k-points) on 16 vCPUs, summing to 61 s.", "r²SCAN+rVV10+SOC single point with band energies (20 atoms, 12 k-points, bands at 12 k-points): 33 s on 16 vCPUs (AMD EPYC).", "Together these used 37 vCPU-minutes."]}}